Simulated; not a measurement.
{"formula": "NaUP3O11", "space_group": "P2_1/c", "property": "surface energy and band edges", "of": {"face": "(1 0 0)", "termination": "2 O, with O at 0.12 Å beneath it as cut"}, "method": {"name": "r²SCAN on a slab, with HSE06 for the band edges that are marked so", "program": "dft", "known_error": "In our tests on ten faces, ionisation energies were on average 0.4 eV off in HSE06 and 0.8 in r²SCAN, and up to 1.1 and 1.7 too low (MgO), and seven faces' affinities 0.3 and 0.4 eV off on average, and up to 0.9 and 1.2; the surface energy is untested."}, "notes": ["The band edges are the crystal's own, and leave out the face's states in the gap.", "The cut breaks 6.1 Na–O (2.68 to 3.05 Å) and 6.1 U–O (2.33 to 2.45 Å) bonds per nm², for the two new faces together.", "The slab is bare and stoichiometric. A learned potential (PET-OMat) chose its cut and starting positions, from which r²SCAN relaxed it, with its middle held. A reconstruction may have been missed.", "The remaining notes are on the crystal's structure and ground state.", "Where empty 5f levels set the gap, that in r²SCAN can be far narrower than a hybrid functional's, and we haven't tested it against measurement.", "With spin–orbit coupling a gap in r²SCAN is usually too narrow, so it needn't be nearer the real one than the gap without."], "caution": "The crystal's structure or ground state is in some doubt; see the notes after the results.", "values": {"surface_energy_J_per_m2": 0.62, "ionisation_energy_eV": 7.56, "electron_affinity_eV": 4.64, "ionisation_energy_hse06_eV": 8.57, "electron_affinity_hse06_eV": 3.65, "gap_at_face_eV": 1.67, "filled_surface_states_above_valence_top_eV": 0.62, "empty_surface_states_below_conduction_bottom_eV": 0.64, "tensile_surface_stress_averaged_over_directions_N_per_m": -0.4, "outer_atoms_move_out_from_slab_middle_A": {"O": {"least": -0.4, "greatest": 0.44}}}, "structure": {"cell": {"a": 7.068, "b": 13.495, "c": 9.758, "beta": 105.23}, "sites": [["Na", "4e", 0.2506, 0.0208, 0.0662], ["U", "4e", 0.3803, 0.152, 0.7538], ["P", "4e", 0.0234, 0.6678, 0.3077], ["P", "4e", 0.1594, 0.6281, 0.841], ["P", "4e", 0.3109, 0.6141, 0.1542], ["O", "4e", 0.0494, 0.0956, 0.705], ["O", "4e", 0.0478, 0.587, 0.4124], ["O", "4e", 0.0965, 0.6352, 0.1718], ["O", "4e", 0.1763, 0.2103, 0.2512], ["O", "4e", 0.1725, 0.7439, 0.8752], ["O", "4e", 0.2615, 0.5815, 0.9921], ["O", "4e", 0.2851, 0.6029, 0.7442], ["O", "4e", 0.3493, 0.1703, 0.5705], ["O", "4e", 0.4021, 0.5265, 0.2397], ["O", "4e", 0.4178, 0.1228, 0.9382], ["O", "4e", 0.4225, 0.7085, 0.1784]], "relaxed_in": "r²SCAN", "starting_structure": "a calculated one from the Materials Project", "slab": {"atoms": 192, "thickness_A": 20.5, "surface_cell": {"a": 9.76, "b": 13.5, "gamma": 90.0}}}, "ground_state": {"method": "r²SCAN", "program": "dft", "energy_above_hull_meV_per_atom": 0, "magnetic_order": "none"}, "notes_on_the_results": {"notes": ["The band edges in HSE06 rest on its gap for the crystal, of 4.91 eV. Spin–orbit coupling, which is left out, may narrow this gap, as it does those of UO₃'s forms by 0.4 to 1.0 eV (Wei et al., 2025). Without it, HSE06's gaps for four of those are 0.3 to 1.3 eV wider than the measured ones. A uranyl group also absorbs light from about 2.5 eV (Skrodzki et al., 2018, Sci. Rep. 8, 11629), by an excitation within the group, which a band gap leaves out.", "The values leave out spin–orbit coupling, which takes the crystal's gap from 2.92 to 2.51 eV, and can move both band edges.", "The remaining notes are on the crystal's structure and ground state.", "The ground state's band edges weren't searched for again with spin–orbit coupling, so its gap with that may be too wide."]}, "run_times": {"this_property": ["The learned potential PET-OMat, first guess at the structure, which DFT may not use (64 atoms): 22 s on 4 vCPUs (AMD EPYC).", "The learned potential PET-OMat, screening and relaxations of candidate slabs, 4 runs: from 4.8 min (at most 128 atoms, 1 face) to 21 min (at most 200 atoms, 6 faces) on 16 vCPUs, summing to 53 min.", "r²SCAN relaxation in a fixed cell, 7 runs (cell with vacuum): from 48 s (64 atoms, 6 k-points, 8 steps) to 5.4 min (128 atoms, 6 k-points, 9 steps) on 16 vCPUs (Intel Xeon), summing to 18 min.", "r²SCAN single point, 13 runs: from 20 s (64 atoms, 4 k-points, cell with vacuum) to 3.0 min (192 atoms, 6 k-points, cell with vacuum) on 16 vCPUs (Intel Xeon), summing to 14 min.", "r²SCAN single point with band energies, 5 runs: from 15 s (64 atoms, 12 k-points, bands at 1 k-point) to 6.2 min (192 atoms, 6 k-points, bands at 12 k-points, cell with vacuum) on 16 vCPUs (Intel Xeon), summing to 12 min.", "HSE06 single point with band energies (64 atoms, 12 k-points, bands at 3 k-points): 8.4 min on 32 vCPUs (Intel Xeon).", "HSE06 single point, 2 runs (64 atoms, 4 k-points, cell with vacuum): 17 to 31 min each on 16 vCPUs (Intel Xeon).", "HSE06 single point (128 atoms, 2 k-points, cell with vacuum): 38 min on 32 vCPUs (Intel Xeon).", "Together these used 63 vCPU-hours.", "These runs were for 4 cuts of its faces together."]}}